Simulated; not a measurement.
{"formula": "LaCu(SO4)2", "space_group": "P-3m1", "property": "spin–orbit splittings at the band edges", "method": {"name": "r²SCAN with spin–orbit coupling", "program": "dft", "known_error": "In our tests on 11 semiconductors with no atom heavier than tellurium, r²SCAN's split-off energies were typically 5% under the measured ones (in Carrier and Wei, arXiv:cond-mat/0403409), while its gaps are usually too narrow, and its spin splittings have had only one test against measurement (Sakano et al., arXiv:1205.3005)."}, "notes": ["The bands, and so the gap, were made self-consistent with spin–orbit coupling, with no atom moved.", "The crystal has an inversion, which with time reversal keeps every level twofold, so no band's spins are split.", "The remaining notes are on the crystal's structure and ground state.", "r²SCAN binds monovalent Cu in oxides too weakly against divalent Cu and the metal, by about 0.1 eV for each Cu atom in our test against measurement. So it makes Cu₂O unstable against CuO and Cu, though the real one is stable.", "r²SCAN puts Cu's and Ag's filled d levels too high, so such a compound's gap is typically 0.8 to 1.5 eV too narrow, and can close."], "structure": {"cell": {"a": 5.161, "c": 7.092}, "sites": [["La", "1a", 0, 0, 0], ["Cu", "1b", 0, 0, 0.5], ["S", "2d", "1/3", "2/3", 0.2153], ["O", "2d", "1/3", "2/3", 0.0038], ["O", "6i", 0.1763, 0.8237, 0.2798]], "relaxed_in": "r²SCAN", "starting_structure": "a calculated one from the Alexandria database"}, "values": {"r²SCAN_gap_without_the_coupling_eV": 1.37, "r²SCAN_gap_with_the_coupling_eV": 1.28, "valence_top_at": "M", "conduction_bottom_at": "M", "valence_spin_splitting_meV": 0, "valence_spin_splitting_coefficient_α_eV_Å": 0, "conduction_spin_splitting_meV": 0, "conduction_spin_splitting_coefficient_α_eV_Å": 0}, "ground_state": {"method": "r²SCAN", "program": "dft", "energy_above_hull_meV_per_atom": 87, "magnetic_order": "none"}, "notes_on_the_results": {"notes": ["Without the coupling, neither edge is a threefold level that lies clear of the other bands, so no split-off energy is given."]}, "run_times": {"this_property": ["r²SCAN+SOC single point with band energies (12 atoms, 72 k-points, with a search for the band edges over many further k-points): 10 s on 16 vCPUs (AMD EPYC)."]}}